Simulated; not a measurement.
{"formula": "NiPd5", "space_group": "Cmmm", "property": "plasma frequency and Fermi velocity", "method": {"name": "r²SCAN", "program": "The DFT code and BoltzTraP2 26.3.1", "known_error": "In our tests on 28 metals, its plasma frequencies missed the measured ones by 13% in the median and were mostly too high, most of all in the magnets Fe and FeSn, at 1.7 and 2.6 times the measured."}, "notes": ["BoltzTraP2 interpolated the bands from 4632 irreducible k-points. The sums over the Fermi surface are at 300 K, without spin–orbit coupling, averaged over magnetic domains. The plasma frequency is Drude's, unscreened. All electrons are taken to have one mean free path λ, which isn't calculated. Correlations that make electrons heavier are left out.", "These are the figures of the magnetic order that is given, and can change much with that order.", "The remaining notes are on the crystal's structure and ground state.", "r²SCAN can give a metal moments that are too large, or that the real one lacks, and can choose the wrong order."], "caution": "The crystal's structure or ground state is in some doubt; see the notes after the results.", "values": {"plasma_frequency_eV": 5.56, "rms_fermi_velocity_1e5_m_per_s": 4.4, "resistivity_times_mean_free_path_1e-16_ohm_m2": 9.03, "lowest_plasma_frequency_eV": 5.34, "highest_plasma_frequency_eV": 5.82, "resistivity_times_mean_free_path_along_best_axis_1e-16_ohm_m2": 8.21, "resistivity_times_mean_free_path_along_worst_axis_1e-16_ohm_m2": 10.0, "spin_polarisation_of_current_percent": 32}, "structure": {"cell": {"a": 3.839, "b": 11.561, "c": 3.899}, "sites": [["Ni", "2a", 0, 0, 0], ["Pd", "2c", 0.5, 0, 0.5], ["Pd", "4i", 0, 0.3383, 0], ["Pd", "4j", 0, 0.1641, 0.5]], "relaxed_in": "r²SCAN", "starting_structure": "a calculated one from the Alexandria database"}, "ground_state": {"method": "r²SCAN", "program": "dft", "energy_above_hull_meV_per_atom": 12, "magnetic_order": "ferromagnetic"}, "notes_on_the_results": {"notes": ["The plasma frequency is 5.82 eV along a, 5.52 along c and 5.34 along b, with a root mean square of 5.56.", "The resistivity times λ is 8.21 × 10⁻¹⁶ Ω m² along a, 9.02 along c and 10.0 along b, with a harmonic mean of 9.03.", "The mean plasma frequency is 4.51 eV for the majority spin and 3.25 eV for the minority spin, which add in squares. In these sums the two spins have 0.25 and 0.63 states per eV and atom, with root-mean-square velocities of 6.69 and 3.04 × 10⁵ m/s. With one relaxation time, the current's spin polarisation is 32%, in favour of the majority spin.", "The remaining notes are on the crystal's structure and ground state.", "Another structure of this formula, one from Alexandria in space group P4/mmm, lies 8 meV per atom below the crystal.", "In its magnetic order, a distortion shifts atoms by up to 0.01 Å, which is averaged out in the structure that is given.", "The search for the ground state has two passes, and its times and messages cover both. That descent is used where it ends clearly lower. The competing phases had no such descent, so a magnetic one may have a lower state too, which would raise the crystal against it.", "The filling of the orbitals can lower the symmetry, and so split sites and k-points that would be equivalent. The space group, polarity and names of k-points here are those of the structure with any slight distortion averaged out. To within 0.01 Å, the relaxed atoms themselves have the space group P2/m."]}, "run_times": {"this_property": ["r²SCAN single point with band energies, 17 runs (6 atoms, 972 k-points, spin-polarised): from 68 s to 3.2 min (both of those: bands at 579 k-points) on 4 vCPUs (Intel Xeon), summing to 29 min.", "BoltzTraP2, band interpolation and Boltzmann transport, 3 runs (6 atoms): from 41 s (16 bands, 638 irreducible k-points) to 68 s (16 bands, 1,650 irreducible k-points) on 4 vCPUs (AMD EPYC), summing to 2.6 min.", "BoltzTraP2, band interpolation and Boltzmann transport (6 atoms, 16 bands, 4,632 irreducible k-points): 83 s on 32 vCPUs (Intel Xeon).", "Together these used 2.9 vCPU-hours."]}}